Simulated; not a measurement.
{"formula": "Mn6FeSnN2", "space_group": "P4/mmm", "property": "magnetic moments under pressure", "method": {"name": "r²SCAN, from cells of slightly less and more volume with the shape and atoms relaxed, at 0 K", "program": "dft", "known_error": "In our tests of r²SCAN on three strongly magnetic metals, the net moment's fall with pressure was within 12% of the measured one in two of them, but three times too small in YFe₂, and in 29 crystals whose d ln m/d ln V was 1 or more, another meta-GGA found no magnetic order in half, and typically differed by a factor of two in the rest."}, "notes": ["r²SCAN can give V, Cr or Mn moments that are too large, or that the real metal lacks, and may then make it far too soft. In one test, on ten metals in which a third or more of the atoms were of those elements and had at least 1 μB, three bulk moduli were 24 to 43% below the measured ones, and the rest within 18%.", "The values leave out spin–orbit coupling.", "The remaining notes are on the crystal's structure and ground state.", "r²SCAN can give a metal moments that are too large, or that the real one lacks, and can choose the wrong order.", "r²SCAN's large moments on Mn made several metals' volumes over 5% too large in our tests.", "r²SCAN puts the magnetic metals Cr, Fe and Co too low in energy beside many of their compounds, so this crystal's energy above the hull may be too high."], "values": {"log_moment_slope_with_log_volume": 0.62, "hydrostatic_bulk_modulus_GPa": 126}, "structure": {"cell": {"a": 4.027, "c": 7.948}, "sites": [["Mn", "1a", 0, 0, 0], ["Mn", "1b", 0, 0, 0.5], ["Mn", "4i", 0, 0.5, 0.2367], ["Fe", "1c", 0.5, 0.5, 0], ["Sn", "1d", 0.5, 0.5, 0.5], ["N", "2g", 0, 0, 0.2515]], "relaxed_in": "r²SCAN", "starting_structure": "a calculated one, made by putting other elements into a structure from the Materials Project or the Crystallography Open Database and relaxing it with the learned potential PET-OMat"}, "ground_state": {"method": "r²SCAN", "program": "dft", "energy_above_hull_meV_per_atom": 23, "magnetic_order": "ferrimagnetic"}, "notes_on_the_results": {"notes": ["With 2% less and more volume (steps of 0.02 in ln V), and the shape and atoms relaxed, in the same magnetic order, the pressure changes by +2.69 and −2.34 GPa, which is a bulk modulus of 126 GPa. Each 1% of volume changes a by 0.34% and c by 0.33%.", "The integral of the spin density's size, which is 2.52 μB per atom, changes by −1.20% when squeezed and by +1.26% when stretched, so d ln m/d ln V is 0.62. The net moment changes by −0.062 and +0.068 μB per formula unit."]}, "run_times": {"this_property": ["r²SCAN relaxation in a fixed cell, 7 runs (10 atoms, 648 k-points, spin-polarised): from 19 s (3 steps) to 32 s (4 steps) on 16 vCPUs (AMD EPYC), summing to 2.8 min."]}}